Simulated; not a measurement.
{"material": "amorphous SiO₂/largely crystalline HfO₂ with an oxide layer of 50% Lu and 50% Ti", "family": "dipole layers between amorphous silica and largely crystalline hafnia", "design": {"dopant": "Lu", "codopant": "Ti", "share": 50}, "added_cations_1e14_per_cm2": {"Lu": 3.63, "Ti": 3.63}, "method": "Learned potentials made this structure. NEP89 quenched the two films, and PET-MAD relaxed them, and then, with every mass set to 25 u, melted the middle of the stack at 5000 K, held it at 3200 K for 4.5 ps, cooled it to 1400 K in 9 ps and then to 100 K, and relaxed it. r²SCAN at 500 eV (PAW, Γ point, dipole correction) then relaxed it for up to 12 steps, towards 0.12 eV/Å. Atoms tagged 0 stayed where the potentials put them, and those tagged 2 moved as one body. The undoped stacks' and crystalline oxides' values were calculated beforehand in the DFT code, with the same PAW files. A threshold shift is the vacuum step of a blank, which is the same stack with a layer of HfO₂, less this stack's.", "check_against_measurements": "This method missed its check: for six elements, differences between mean shifts were 0.32 V off, where 0.25 was allowed and predicting no change gives 0.44. That supports a large change's direction, and not its size. The other quantities are unchecked. No measured shift was compared for Lu. Measured with Ti alone, in other stacks: about +0.25 V for 1 nm of its oxide (Maeng et al., Applied Physics Letters 96, 082905, 2010).", "limits": "There is no silicon channel, gate metal or fixed charge, and the layer was put at the interface by hand. The potentials have no explicit long-range electrostatics. PET-MAD's energies favour large dipoles more than r²SCAN's do, so it probably exaggerates differences between layers. The slab's free faces can set its gap. The melt's height is fixed by an assumed volume for each oxide, which the added thickness mostly repeats.", "note": "This is one small glass. Its step scatters from glass to glass by 0.6 to 1.2 V, depending on the layer, so only the mean of many is a prediction. A state's shares are as the DFT code divides it among the atoms, and another division would give other shares.", "zero_of_the_shifts": "The blank only adds HfO₂ to HfO₂, which should shift nothing, yet its vacuum step lies 0.26 ± 0.05 V from that of the stack with no layer, for an unknown cause. So the zero of these shifts is unsure by about that much, and those from the blank were mostly more negative than the measured ones. This layer's mean shift is negative from the blank and positive from the stack with no layer, so the calculation doesn't show which way it moves a threshold.", "threshold_shift_of_all_cells_V": {"mean": -0.128, "standard_error": 0.069, "cells": 127, "mean_from_the_stack_with_no_layer": 0.135}, "left_out_of_the_mean_because": "the gap was under 0.2 eV", "r2SCAN": {"vacuum_step_hafnia_less_silica_eV": -3.332, "slab_gap_eV": 0.027, "highest_filled_state_shares": {"O": 0.96, "Si": 0.04, "Hf": 0.0, "Ti": 0.0, "Lu": 0.0}, "lowest_empty_state_shares": {"O": 0.23, "Si": 0.0, "Hf": 0.04, "Ti": 0.73, "Lu": 0.01}, "threshold_shift_V": 1.839, "largest_force_left_eV_per_angstrom": 0.26, "dopants": {"Lu": {"effective_coordination_number": 4.85, "oxygen_bond_angstrom": 2.168, "share_of_its_oxygens_on_Si": 0.61, "share_of_its_oxygens_on_Hf": 0.33}, "Ti": {"effective_coordination_number": 4.38, "oxygen_bond_angstrom": 1.882, "share_of_its_oxygens_on_Si": 0.18, "share_of_its_oxygens_on_Hf": 0.76}}, "Si_O_Si_bridges": 41, "oxygens_on_one_Si": 14, "O_O_bonds": 0}, "structure_from_the_learned_potentials": {"cell_angstrom": [10.5, 10.5, 29.0], "elements": "O Si Si O O Si Si O O Si O O Si O O O O O Si O O O O O O O O O Si O O Si O O O Si Si O O O Si O O O Si O O Si O O Si Si Si O Si O O O O Si O O Si Si Si O Si Si O O O O Hf Hf O Hf Hf O O O Hf Hf O O O O O O O O O O Hf O O O Hf Hf Hf O O O O O O Hf O Hf O O O O O O O O O Hf Hf Hf O O O Hf O O O Hf O O Hf Hf Hf O O Hf O O Hf O O Hf O Hf Ti Ti Ti Lu O O Lu O Lu O O O Lu O O O O Ti O O O O", "tags": "1000101111101001001100001010101011101111000010000101110001101010001001101211121122121222121222211212211122211212112222212111111212112122221111221111111111111111111111", "positions_angstrom": [[10.107, 0.151, 9.795], [2.773, 7.508, 6.061], [5.548, 6.995, 6.865], [3.584, 1.217, 7.806], [1.721, 1.582, 9.547], [3.217, 6.475, 8.572], [9.62, 5.474, 10.531], [0.831, 4.346, 13.864], [3.286, 9.908, 9.735], [3.193, 7.475, 13.07], [8.228, 2.501, 9.225], [2.497, 7.604, 7.661], [9.322, 9.377, 15.837], [8.548, 8.969, 5.903], [0.393, 4.509, 6.64], [7.446, 7.265, 12.782], [6.854, 7.806, 7.377], [10.115, 5.268, 9.003], [3.233, 1.039, 9.379], [2.683, 8.588, 11.958], [9.142, 8.653, 8.474], [6.147, 5.694, 6.104], [2.276, 0.732, 5.674], [8.913, 0.657, 7.44], [0.422, 5.337, 11.452], [10.33, 0.14, 5.296], [2.932, 7.494, 19.768], [8.212, 4.478, 7.347], [0.571, 1.197, 10.609], [4.796, 1.503, 5.524], [8.436, 4.385, 11.06], [2.027, 4.667, 6.594], [3.123, 7.066, 10.071], [10.218, 2.539, 10.939], [4.055, 1.871, 10.532], [0.05, 9.358, 8.894], [3.872, 2.848, 11.839], [4.794, 7.21, 13.12], [6.03, 10.295, 12.163], [8.396, 9.473, 11.772], [6.69, 4.342, 6.804], [7.545, 0.778, 5.18], [4.416, 7.71, 5.909], [2.776, 3.269, 6.184], [7.331, 0.16, 11.302], [5.593, 3.934, 7.946], [2.401, 5.958, 5.626], [9.656, 5.201, 7.455], [9.346, 6.672, 6.844], [5.511, 1.97, 15.54], [8.824, 0.057, 5.908], [1.537, 4.808, 12.473], [8.772, 7.89, 12.029], [0.996, 8.507, 9.897], [1.202, 10.078, 6.001], [2.55, 5.073, 8.082], [4.798, 6.534, 8.226], [8.921, 6.918, 10.724], [2.443, 3.667, 11.782], [6.364, 1.635, 5.937], [5.056, 3.925, 12.016], [6.475, 1.238, 7.519], [8.632, 2.765, 10.76], [3.366, 1.736, 6.291], [7.773, 1.135, 8.502], [0.888, 9.844, 7.592], [2.561, 8.586, 10.319], [8.456, 7.984, 7.169], [6.737, 3.186, 5.692], [2.961, 7.054, 16.796], [7.257, 0.127, 9.684], [1.851, 8.677, 5.408], [4.393, 3.418, 19.671], [4.616, 2.175, 23.394], [4.863, 1.868, 18.443], [9.418, 6.731, 17.716], [1.187, 8.804, 19.615], [2.865, 1.027, 23.818], [9.987, 9.888, 20.066], [2.956, 10.019, 20.118], [2.863, 10.093, 22.291], [6.368, 10.091, 22.289], [0.674, 2.256, 16.025], [4.616, 3.428, 21.812], [4.461, 4.884, 18.288], [6.368, 8.718, 23.759], [9.866, 8.718, 23.77], [8.127, 8.68, 21.808], [9.353, 10.371, 17.251], [2.864, 6.28, 23.82], [2.506, 8.365, 14.317], [4.616, 0.704, 22.004], [9.863, 4.838, 22.295], [8.115, 5.956, 22.0], [6.367, 1.026, 23.817], [9.919, 4.462, 20.251], [8.102, 10.064, 19.197], [4.615, 7.426, 23.391], [2.72, 6.04, 18.42], [1.108, 8.68, 21.808], [8.118, 3.43, 21.811], [7.09, 6.192, 16.682], [6.323, 9.795, 20.169], [4.982, 8.824, 15.388], [1.115, 0.707, 22.002], [2.862, 4.839, 22.298], [4.614, 5.953, 22.005], [1.047, 3.502, 19.608], [3.139, 0.611, 16.16], [6.367, 3.468, 23.766], [4.373, 9.456, 17.926], [8.118, 0.707, 21.999], [5.648, 7.214, 18.76], [8.147, 5.512, 18.908], [1.115, 3.429, 21.815], [2.862, 8.719, 23.759], [6.366, 6.278, 23.818], [8.118, 2.174, 23.393], [6.366, 4.84, 22.294], [8.206, 3.555, 19.642], [4.617, 8.678, 21.808], [6.866, 3.797, 17.588], [2.768, 4.646, 20.168], [1.118, 4.115, 15.767], [10.07, 2.53, 18.567], [10.256, 10.256, 14.892], [6.271, 4.299, 20.093], [8.117, 7.426, 23.39], [0.582, 7.062, 18.782], [9.861, 3.466, 23.769], [3.147, 0.594, 18.269], [3.16, 8.906, 16.143], [1.112, 7.427, 23.392], [7.202, 4.608, 14.406], [9.862, 6.274, 23.82], [9.866, 10.088, 22.293], [9.866, 1.023, 23.82], [1.113, 5.954, 22.004], [4.656, 8.64, 19.762], [7.846, 1.69, 11.698], [2.564, 2.177, 19.401], [6.519, 1.758, 17.216], [2.866, 3.469, 23.77], [1.115, 2.173, 23.397], [6.367, 5.571, 18.324], [9.781, 1.652, 16.937], [3.801, 2.046, 15.034], [6.422, 8.424, 16.904], [10.113, 7.915, 12.874], [6.825, 10.364, 17.557], [0.836, 9.498, 13.259], [8.218, 8.219, 18.355], [6.268, 8.871, 13.618], [3.032, 3.584, 15.606], [7.724, 1.668, 19.092], [9.62, 5.034, 16.336], [6.236, 5.429, 12.721], [2.479, 6.06, 12.927], [9.944, 7.94, 16.243], [1.101, 0.517, 11.941], [1.723, 9.672, 17.848], [7.863, 4.462, 15.98], [3.741, 1.946, 13.242], [1.408, 4.583, 17.877], [8.326, 2.419, 16.178], [7.787, 9.12, 15.305]]}, "structure_after_r2SCAN": {"cell_angstrom": [10.5, 10.5, 29.0], "elements": "O Si Si O O Si Si O O Si O O Si O O O O O Si O O O O O O O O O Si O O Si O O O Si Si O O O Si O O O Si O O Si O O Si Si Si O Si O O O O Si O O Si Si Si O Si Si O O O O Hf Hf O Hf Hf O O O Hf Hf O O O O O O O O O O Hf O O O Hf Hf Hf O O O O O O Hf O Hf O O O O O O O O O Hf Hf Hf O O O Hf O O O Hf O O Hf Hf Hf O O Hf O O Hf O O Hf O Hf Ti Ti Ti Lu O O Lu O Lu O O O Lu O O O O Ti O O O O", "tags": "1000101111101001001100001010101011101111000010000101110001101010001001101211121122121222121222211212211122211212112222212111111212112122221111221111111111111111111111", "positions_angstrom": [[10.139, 0.148, 9.82], [2.773, 7.508, 6.061], [5.548, 6.995, 6.865], [3.584, 1.217, 7.806], [1.791, 1.568, 9.587], [3.217, 6.475, 8.572], [9.74, 5.429, 10.544], [1.137, 4.405, 13.86], [3.323, 9.88, 9.682], [3.366, 7.462, 12.908], [8.23, 2.494, 9.247], [2.497, 7.604, 7.661], [9.528, 9.017, 15.832], [8.548, 8.969, 5.903], [0.393, 4.509, 6.64], [7.666, 7.065, 12.859], [6.854, 7.806, 7.377], [10.115, 5.268, 9.003], [3.291, 1.013, 9.369], [2.724, 8.627, 11.91], [9.142, 8.653, 8.474], [6.147, 5.694, 6.104], [2.276, 0.732, 5.674], [8.913, 0.657, 7.44], [0.543, 5.227, 11.434], [10.33, 0.14, 5.296], [3.19, 7.079, 19.638], [8.212, 4.478, 7.347], [0.622, 1.189, 10.611], [4.796, 1.503, 5.524], [8.501, 4.347, 11.121], [2.027, 4.667, 6.594], [3.115, 7.06, 10.067], [10.284, 2.55, 10.907], [4.176, 1.784, 10.515], [0.05, 9.358, 8.894], [4.037, 2.734, 11.839], [4.951, 7.29, 12.863], [6.066, 10.31, 12.21], [8.323, 9.341, 11.802], [6.69, 4.342, 6.804], [7.545, 0.778, 5.18], [4.416, 7.71, 5.909], [2.776, 3.269, 6.184], [7.352, 0.123, 11.317], [5.593, 3.934, 7.946], [2.401, 5.958, 5.626], [9.656, 5.201, 7.455], [9.346, 6.672, 6.844], [5.768, 1.722, 15.501], [8.824, 0.057, 5.908], [1.745, 4.774, 12.405], [8.896, 7.824, 12.073], [1.004, 8.507, 9.891], [1.202, 10.078, 6.001], [2.55, 5.073, 8.082], [4.798, 6.534, 8.226], [9.071, 6.877, 10.76], [2.632, 3.588, 11.772], [6.364, 1.635, 5.937], [5.278, 3.746, 12.033], [6.475, 1.238, 7.519], [8.697, 2.702, 10.761], [3.366, 1.736, 6.291], [7.773, 1.135, 8.502], [0.888, 9.844, 7.592], [2.576, 8.585, 10.27], [8.456, 7.984, 7.169], [6.737, 3.186, 5.692], [3.236, 6.682, 16.682], [7.289, 0.12, 9.701], [1.851, 8.677, 5.408], [4.682, 2.987, 19.583], [4.892, 1.696, 23.296], [5.216, 1.456, 18.374], [9.635, 6.38, 17.605], [1.457, 8.381, 19.494], [3.141, 0.548, 23.72], [10.266, 9.451, 19.999], [3.245, 9.597, 20.034], [3.139, 9.614, 22.192], [6.644, 9.612, 22.19], [0.95, 1.967, 15.436], [4.891, 2.949, 21.714], [4.804, 4.396, 18.139], [6.644, 8.24, 23.66], [10.142, 8.238, 23.672], [8.402, 8.201, 21.709], [9.581, 9.964, 17.236], [3.139, 5.8, 23.721], [2.695, 8.227, 14.251], [4.892, 0.225, 21.905], [10.139, 4.359, 22.196], [8.391, 5.477, 21.901], [6.642, 0.547, 23.719], [10.178, 3.875, 20.105], [8.411, 9.7, 19.086], [4.891, 6.947, 23.292], [3.155, 5.611, 18.298], [1.383, 8.201, 21.709], [8.394, 2.951, 21.712], [7.434, 5.835, 16.572], [6.604, 9.366, 20.075], [5.21, 8.526, 15.326], [1.39, 0.228, 21.903], [3.138, 4.36, 22.199], [4.89, 5.474, 21.906], [1.342, 3.036, 19.384], [3.38, 0.334, 16.128], [6.643, 2.989, 23.667], [4.664, 9.084, 17.841], [8.394, 0.228, 21.9], [5.794, 6.789, 18.596], [8.407, 5.194, 18.865], [1.39, 2.95, 21.716], [3.137, 8.24, 23.66], [6.641, 5.799, 23.719], [8.394, 1.695, 23.294], [6.641, 4.361, 22.196], [8.378, 3.198, 19.56], [4.892, 8.199, 21.709], [7.262, 3.392, 17.556], [3.081, 4.237, 20.056], [1.38, 3.819, 15.681], [10.809, 1.867, 18.144], [10.455, 10.096, 15.026], [6.537, 3.919, 20.053], [8.393, 6.947, 23.292], [0.75, 6.706, 18.702], [10.137, 2.987, 23.67], [3.465, 0.226, 18.188], [3.387, 8.554, 16.087], [1.388, 6.948, 23.293], [7.59, 4.252, 14.256], [10.138, 5.795, 23.721], [10.142, 9.609, 22.194], [10.141, 0.544, 23.721], [1.389, 5.476, 21.905], [4.92, 8.241, 19.657], [7.959, 1.622, 11.725], [2.945, 1.778, 19.382], [6.867, 1.382, 17.094], [3.141, 2.99, 23.672], [1.39, 1.694, 23.298], [6.67, 5.186, 18.166], [10.236, 1.127, 16.486], [4.034, 1.807, 15.02], [6.649, 8.066, 16.81], [10.25, 7.982, 12.884], [7.068, 10.003, 17.494], [1.061, 9.49, 13.26], [8.432, 7.849, 18.239], [6.421, 8.726, 13.514], [3.331, 3.34, 15.631], [8.148, 1.307, 19.012], [9.915, 4.646, 16.321], [6.744, 5.081, 12.501], [2.678, 6.05, 12.714], [10.214, 7.589, 16.122], [1.114, 0.553, 11.98], [2.029, 9.276, 17.747], [8.198, 4.044, 15.864], [3.895, 1.805, 13.226], [1.746, 4.249, 17.783], [8.671, 1.995, 16.064], [8.025, 8.811, 15.243]]}, "run_times": ["melt and quench of 2 cells with the learned potential PET-MAD, 64 runs (166 atoms): 2,174 to 5,168 s each on 4 vCPUs (AMD EPYC, Intel Xeon).", "r²SCAN relaxation, 128 runs (166 atoms): 127 to 1,199 s each on 16 vCPUs (AMD EPYC, Intel Xeon).", "HSE06 single point, 3 runs (166 atoms): 508 to 997 s each on 16 vCPUs (AMD EPYC, Intel Xeon)."]}